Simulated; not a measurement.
{"formula": "Sr4SnRuO8", "space_group": "P4/mmm", "property": "magnetic ground state among collinear orders", "method": {"name": "r²SCAN", "program": "dft", "known_error": "On oxides and halides that come out as metals without a U in our tests, it told rightly whether a magnet has a net moment or is an antiferromagnet in 25 of 44, and gave moments to 32 of 38 that have no magnetic order. Its competing phases and elements may have used any of our builds. Put on one zero, their energies agreed within 0.13 meV per atom in nine of ten, but about one magnetic run in fifty ended in another state."}, "notes": ["The moments are spins alone, and a site's is that within a sphere whose radius is about 0.4 of its atom's shortest bond. That holds only a third to three quarters of a 4d or 5d ion's spin.", "A label such as O1 counts that element's sites, in the structure's order.", "The values with spin–orbit coupling rest on a further run, with no atom moved and the spins started along c. All the others leave it out.", "Without a U, r²SCAN can turn an insulating oxide or halide with moments into a metal.", "The magnetic orders were compared without spin–orbit coupling, which is strong on Ru, and can change which is lowest.", "r²SCAN can give a metal moments that are too large, or that the real one lacks, and can choose the wrong order."], "caution": "Some of these results are doubtful; see the notes after them.", "values": {"magnetic_order": "ferromagnetic", "kind_of_order_is_decided_in_this_method": false, "net_moment_μB_per_formula_unit": 2.04, "magnetisation_T": 0.12, "site_moments_μB": {"Ru": 1.15, "O1": 0.18, "O4": 0.06}, "spin_polarisation_at_fermi_level_percent": -94, "with_spin_orbit": {"sizes_of_spin_moments_μB": {"Ru": 1.15, "O": {"from": 0.0, "to": 0.17}}, "net_spin_moment_μB_per_formula_unit": 2.04}, "without_it_on_the_same_k_points": {"sizes_of_spin_moments_μB": {"Ru": 1.15, "O": {"from": 0.0, "to": 0.17}}, "net_spin_moment_μB_per_formula_unit": 2.04}, "list_of_orders": [{"order": "spins opposed in none of the Ru–Ru pairs at 3.97 Å and all at 12.65 Å", "energy_meV_per_magnetic_atom": 0.0}, {"order": "parallel spins", "energy_meV_per_magnetic_atom": 0}, {"order": "spins opposed in half of the Ru–Ru pairs at 3.97 Å and none at 12.65 Å", "energy_meV_per_magnetic_atom": 22}, {"order": "spins opposed in half of the Ru–Ru pairs at 3.97 Å and all at 12.65 Å", "energy_meV_per_magnetic_atom": 22}, {"order": "spins opposed in all of the Ru–Ru pairs at 3.97 Å and none at 12.65 Å (0.9 μB on Ru)", "energy_meV_per_magnetic_atom": 163}]}, "structure": {"cell": {"a": 3.975, "c": 12.648}, "sites": [["Sr", "2g", 0, 0, 0.3572], ["Sr", "2h", 0.5, 0.5, 0.1493], ["Sn", "1a", 0, 0, 0], ["Ru", "1d", 0.5, 0.5, 0.5], ["O", "2e", 0, 0.5, 0.5], ["O", "2f", 0, 0.5, 0], ["O", "2g", 0, 0, 0.1649], ["O", "2h", 0.5, 0.5, 0.3399]], "relaxed_in": "r²SCAN", "starting_structure": "a calculated one, made by putting other elements into a structure from the Materials Project or the Crystallography Open Database and relaxing it with the learned potential PET-OMat"}, "ground_state": {"method": "r²SCAN", "program": "dft", "energy_above_hull_meV_per_atom": 15}, "notes_on_the_results": {"notes": ["By their coarse meshes of k-points, the list's energies can be several meV off.", "The polarisation is averaged over about 0.1 eV, and is negative since it favours the minority spin.", "The magnetic order is undecided, since the lowest states are too close to rank with confidence. One of them has opposed spins and no net moment, and the values are for another. The pairs that O bridges at over 140° are Ru–O–Ru at 3.97 Å (180°).", "This is the lowest state found from 12 collinear starts. The list's distances and energies, per Ru, are from rougher runs with fewer k-points, on the structure relaxed from parallel spins. With the full k-points, and relaxed only where that promised a gain, the best other state lies within 0.1 meV per Ru of it. The list leaves out further states, from +25 up."]}}